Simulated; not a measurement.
{"formula": "La2GeI2", "space_group": "P-3m1", "property": "phonon spectrum", "method": {"name": "harmonic phonons by finite displacements in r²SCAN+rVV10", "program": "The DFT code for the forces and phonopy 4.13 for the interpolation, with our own scripts for the force constants and sums", "known_error": "In our tests of r²SCAN on insulators without moments, the highest optical frequency at Γ, without any longitudinal shift, was typically 1.3% from the measured one (91 crystals) and the entropy at 298 K 1.2% (62), with nine in ten within about 6 and 4%, but one soft polar mode was 30% too low."}, "notes": ["The force constants are from frozen waves at 4 distinct wavevectors, on a superlattice that is at least 8 Å across.", "The LO–TO splitting is from Born charges and ε∞ found by perturbation theory with r²SCAN.", "The optical frequencies at Γ are without the shift of the longitudinal modes.", "The sums over the modes are given whether or not the crystal survives to each temperature, and leave out anharmonicity and thermal expansion.", "An instability between the calculated wavevectors could be missed, as could a weak one to a uniform strain.", "The Debye temperature is that of a Debye spectrum with the same mean frequency, and can lie far from the usual one, which rests on the sound waves.", "The dispersion's lines are in the reciprocal axes of the conventional cell, and run from Γ up to the wave that doubles the primitive cell. A point with * is interpolated, which is least sure for the lowest branches, and can make a real mode imaginary. At ζ = 0 the longitudinal modes have their shift for that direction. On a superlattice under 10 Å across, a low mode with * can be off by half or more, as one was in our test of HfVGe.", "The values leave out spin–orbit coupling."], "caution": "Some of these results are doubtful; see the notes after them.", "values": {"has_imaginary_modes": false, "highest_frequency_cm-1": 194, "optical_frequencies_at_gamma_cm-1": [54, 54, 78, 78, 79, 98, 98, 111, 120, 120, 161, 181], "highest_longitudinal_frequency_at_gamma_cm-1": 194, "frequencies_at_zone_boundary_cm-1": {"A": [12, 12, 25, 51, 51, 70, 79, 79, 98, 98, 119, 120, 120, 161, 194], "L": [52, 59, 60, 66, 71, 82, 92, 98, 107, 110, 120, 125, 137, 152, 168], "M": [55, 55, 58, 69, 76, 78, 93, 97, 107, 109, 123, 125, 137, 150, 168]}, "dispersion_cm-1": {"(ζ, 0, 0)": {"ζ = 0": [0, 0, 0, 54, 54, 78, 79, 84, 98, 98, 111, 120, 161, 181, 182], "ζ = 1/8*": [22, 27, 38, 54, 58, 74, 80, 94, 96, 106, 111, 122, 153, 174, 191], "ζ = 1/4*": [43, 46, 56, 65, 66, 68, 85, 94, 103, 111, 122, 124, 139, 158, 191], "ζ = 3/8*": [54, 55, 56, 66, 72, 77, 91, 95, 103, 116, 125, 125, 139, 142, 179], "ζ = 1/2": [55, 55, 58, 69, 76, 78, 93, 97, 107, 109, 123, 125, 137, 150, 168]}, "(ζ, ζ, 0)": {"ζ = 0": [0, 0, 0, 54, 54, 78, 79, 84, 98, 98, 111, 120, 161, 181, 182], "ζ = 1/6*": [47, 54, 60, 66, 66, 67, 89, 97, 103, 112, 115, 132, 135, 156, 185], "ζ = 1/4*": [57, 59, 63, 69, 70, 73, 98, 100, 105, 114, 116, 133, 136, 145, 164], "ζ = 1/3*": [58, 58, 67, 73, 73, 74, 99, 102, 102, 124, 124, 125, 136, 147, 147], "ζ = 1/2": [55, 55, 58, 69, 76, 78, 93, 97, 107, 109, 123, 125, 137, 150, 168]}, "(0, 0, ζ)": {"ζ = 0": [0, 0, 0, 54, 54, 78, 78, 79, 98, 98, 116, 120, 120, 161, 194], "ζ = 1/8*": [5, 5, 9, 53, 53, 78, 78, 78, 98, 98, 116, 120, 120, 161, 194], "ζ = 1/4*": [9, 9, 17, 52, 52, 75, 79, 79, 98, 98, 117, 120, 120, 161, 194], "ζ = 3/8*": [11, 11, 23, 51, 51, 72, 79, 79, 98, 98, 119, 120, 120, 161, 194], "ζ = 1/2": [12, 12, 25, 51, 51, 70, 79, 79, 98, 98, 119, 120, 120, 161, 194]}}, "density_of_states": {"bin_width_cm-1": 10, "percent_of_modes": [0, 0, 1, 1, 2, 13, 12, 9, 3, 10, 10, 8, 7, 8, 5, 2, 2, 2, 2, 1]}, "mean_frequency_cm-1": 99, "mean_frequency_by_element_cm-1": {"La": 104, "Ge": 137, "I": 74}, "debye_temperature_of_the_mean_frequency_K": 189, "widest_gap_cm-1": 0, "zero_point_energy_meV_per_atom": 18.4, "vibrational_free_energy_meV_per_atom": {"50 K": 17, "100 K": 9, "200 K": -21, "298 K": -63, "600 K": -236, "1000 K": -526}, "vibrational_entropy_J_per_K_mol_atoms": {"50 K": 8.2, "100 K": 20.5, "200 K": 36.1, "298 K": 45.8, "600 K": 63.0, "1000 K": 75.7}, "isochoric_heat_capacity_J_per_K_mol_atoms": {"50 K": 13.7, "100 K": 20.9, "200 K": 23.8, "298 K": 24.4, "600 K": 24.8, "1000 K": 24.9}, "isochoric_specific_heat_at_298_K_J_per_g_K": 0.202, "mean_on_site_force_constant_N_per_m": {"La": 98, "Ge": 85, "I": 45}, "rms_displacement_along_one_axis_at_298_K_Å": {"La": 0.094, "Ge": 0.096, "I": 0.12}, "rms_displacement_along_one_axis_at_0_K_Å": {"La": 0.037, "Ge": 0.044, "I": 0.045}, "rms_displacement_by_axis_at_298_K_Å": {"La": {"c": 0.1, "perpendicular to c": 0.091}, "Ge": {"c": 0.1, "perpendicular to c": 0.094}, "I": {"c": 0.112, "perpendicular to c": 0.124}}}, "structure": {"cell": {"a": 4.471, "c": 10.877}, "sites": [["La", "2d", "1/3", "2/3", 0.1544], ["Ge", "1a", 0, 0, 0], ["I", "2d", "1/3", "2/3", 0.6564]], "relaxed_in": "r²SCAN+rVV10", "starting_structure": "a measured one from the Crystallography Open Database"}, "ground_state": {"method": "r²SCAN+rVV10", "program": "dft", "energy_above_hull_meV_per_atom": 0, "magnetic_order": "none"}, "notes_on_the_results": {"notes": ["The zone's boundary is listed only where a wave doubles the cell. The softest mode there has 49% of its kinetic energy on La, 39% on I and 12% on Ge, and moves the atoms mostly perpendicular to c.", "The spectrum has no gap wider than 6 cm⁻¹.", "The displacements are rough, since they rest on long waves that slide layers, chains or molecules past one another.", "The remaining notes are on the crystal's structure and ground state.", "At its size, the gap in r²SCAN+rVV10 is typically 20 to 40% too narrow, by our tests, and can be under half the real one."]}, "run_times": {"this_property": ["r²SCAN+rVV10 single point (5 atoms, 400 k-points): 19 s on 4 vCPUs (AMD EPYC).", "r²SCAN+rVV10 single point, 21 runs: from 15 s (5 atoms, 400 k-points) to 46 s (10 atoms, 200 k-points) on 16 vCPUs, summing to 10 min.", "r²SCAN DFPT permittivity and Born charges with their ground state (5 atoms, 243 k-points, further k-points of its own for the field's response): 35 s on 16 vCPUs (AMD EPYC).", "phonopy, phonon spectrum and thermal properties from given force constants (5 atoms): 2 s on 4 vCPUs (AMD EPYC).", "phonopy, phonon density of states from given force constants (5 atoms): 2 s on 4 vCPUs (AMD EPYC).", "phonopy, phonon dispersion from given force constants (5 atoms): 2 s on 4 vCPUs (AMD EPYC).", "Together these used 2.8 vCPU-hours."]}}